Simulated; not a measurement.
{"formula": "SnWO4", "space_group": "P2_1/c", "property": "spin–orbit splittings at the band edges", "method": {"name": "r²SCAN with spin–orbit coupling", "program": "dft", "known_error": "In our tests on 11 semiconductors with no atom heavier than tellurium, r²SCAN's split-off energies were typically 5% under the measured ones (in Carrier and Wei, arXiv:cond-mat/0403409), while its gaps are usually too narrow, and its spin splittings have had only one test against measurement (Sakano et al., arXiv:1205.3005)."}, "notes": ["The bands, and so the gap, were made self-consistent with spin–orbit coupling, with no atom moved.", "The crystal has an inversion, which with time reversal keeps every level twofold, so no band's spins are split.", "Coordinates of k are in the reciprocal axes of the conventional cell.", "The remaining notes are on the crystal's structure and ground state.", "The gap in r²SCAN is typically 20 to 30% too narrow, by our tests."], "structure": {"cell": {"a": 5.467, "b": 4.932, "c": 13.456, "beta": 104.78}, "sites": [["Sn", "4e", 0.1793, 0.2396, 0.1568], ["W", "4e", 0.3775, 0.2427, 0.9253], ["O", "4e", 0.0769, 0.1072, 0.371], ["O", "4e", 0.2753, 0.5471, 0.4927], ["O", "4e", 0.4032, 0.0558, 0.5701], ["O", "4e", 0.4225, 0.0958, 0.8082]], "relaxed_in": "r²SCAN", "starting_structure": "a guess, made by putting other elements into another crystal's structure, and relaxing or resizing it with learned potentials"}, "values": {"r²SCAN_gap_without_the_coupling_eV": 2.46, "r²SCAN_gap_with_the_coupling_eV": 2.42, "valence_top_at": "near k = (0.5, 0.17, 0)", "conduction_bottom_at": "near k = (0.17, 0, −0.25)", "valence_spin_splitting_meV": 0, "valence_spin_splitting_coefficient_α_eV_Å": 0, "conduction_spin_splitting_meV": 0, "conduction_spin_splitting_coefficient_α_eV_Å": 0}, "measured": ["Measured on SnWO4 (β, cubic, P213): band gap 2.6 eV.", "Measured on SnWO4 (β (cubic), P213): band gap 2.7 eV (direct, approximate).", "Measured on SnWO4 (β, P213): band gap 2.7 eV (approximate)."], "ground_state": {"method": "r²SCAN", "program": "dft", "energy_above_hull_meV_per_atom": 26, "magnetic_order": "none"}, "notes_on_the_results": {"notes": ["Without the coupling, neither edge is a threefold level that lies clear of the other bands, so no split-off energy is given.", "The remaining notes are on the crystal's structure and ground state.", "Another structure of this formula, a measured one (COD 9007595) in space group Pnna, lies 24 meV per atom below the crystal."]}, "run_times": {"this_property": ["r²SCAN+SOC single point with band energies (24 atoms, 32 k-points, with a search for the band edges over many further k-points): 24 s on 16 vCPUs (AMD EPYC)."]}}